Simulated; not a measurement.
{"material": "Zr2Au2In", "space_group": "P4/mbm (127)", "method": "Plane-wave PAW DFT in our DFT code, on a perfect, fully ordered crystal, which may really be disordered, or stable only at another pressure or temperature. The main method, r²SCAN, relaxed it at 0 K within its space group, and searched its primitive cell for a lower electronic or magnetic state. Its Fermi surface is in r²SCAN, PBEsol, LAK (the meta-GGA of Lebeda, Aschebrock and Kümmel), HSE06 and r²SCAN with spin–orbit coupling, all from that structure and any moments, with no further search. Spin–orbit coupling is left out unless it's named. The interpolated bands were cut into sheets at a row of energies, for a thermal mean at 295 K, and Chambers's formula was summed over the electrons' semiclassical orbits on them, without magnetic breakdown. Except in any section on phonons, the scattering isn't calculated. Every state is assumed to have either the same mean free path λ or the same relaxation time, whose size then cancels from the weak-field Hall coefficient. In r²SCAN, PBEsol, LAK and HSE06 the sheets are the program's coarser ones, since the run with the usual ones failed. The Hall tensors for assumed scattering in r²SCAN, PBEsol, LAK and HSE06, at 295 K, and any bands' parts of them, come instead from further runs, in which our own code summed the weak-field limit of Chambers's formula over the sheets' triangles, with no orbits. Those sheets were cut at the usual accuracy, though in PBEsol and HSE06 without the program's optional refinement.", "definitions": "The Hall tensor R is that of E = (R B) × J, and is negative for electrons. Its mean is a third of its trace. The Hall density is 1/|eR|, from that mean, and counts the carriers only for a single round pocket. ρλ is the resistivity times an equal path, and its mean is that of the mean conductivity. The Hall mobility is the size of the mean R over the mean resistivity, so in an anisotropic metal it mixes directions. It's left out where the anisotropy is extreme, or puts it above the mobility for every choice of axes. The ballistic conductance is per area of the named plane. x lies along a, y in the plane of a and b, and z at right angles to both.", "tests": "Our tests, as shares of a Hall tensor's largest component (or of 0.5e-10 m³/C, if that is more), for assumed scattering: in the main method, finer meshes and sheets moved about 4,000 metals' tensors at 0 K by a median 0.3%, about one in 100 by over 10%, and the worst by 56%. Our own sum over the triangles stands in for the orbits where the usual sheets failed, where ρλ differs over tenfold between directions, or where the tensors at 0 and 295 K lie very far apart. In PBEsol, VASP with BoltzTraP2 repeated 131 cells of up to 8 atoms within a median 2.5% for equal paths and 5% for equal times, though a tenth were over about 20% off, and the worst 73%. The finer settings moved the mean transverse magnetoresistance at 100 T nm by a median 0.3% of itself and up to 20%, where it's over 0.001%. HSE06's k-mesh is twice as coarse as the others', and neither it nor the phonons' meshes were tested.", "lab_check": "Our Hall coefficients missed their lab check, which was fixed beforehand for equal paths. In 15 nonmagnetic compounds at room temperature, two of them silicides and none an aluminide, the main method's differed from the measured ones by a median 59%, with one sign wrong, and 5 of 14 elements' signs were wrong too. For equal times the compounds' differed by 57%, with no sign wrong. With the phonons' own scattering they differed by 39%, with no sign wrong, in the 14 that gave a value. Most of the measurements are of films or were read off figures, and three doubtful ones were left out. Other studies of three of our worst misses, which we looked for only afterwards, differ from those used by up to tenfold and lie nearer to ours, so these figures may overstate our errors up to twofold.", "series": ["Crystals in P4/mbm with 4 Au, 2 In and 4 X in the primitive cell: Hall coefficients"], "doubts": ["Some of these results are doubtful; see the notes after them."], "with_the_phonons'_scattering": "Its phonons weren't calculated, so its stability is unchecked too.", "Hall_coefficient_at_295_K_for_assumed_scattering_1e-10_m3_C": {"r²SCAN": {"equal_mean_free_paths": {"field along a": 2.2, "field along c": -5.22, "mean": -0.271}, "equal_relaxation_times": {"field along a": -1.18, "field along c": -10.1, "mean": -4.17}}, "PBEsol": {"equal_mean_free_paths": {"field along a": 2.33, "field along c": -5.19, "mean": -0.177}, "equal_relaxation_times": {"field along a": -1.95, "field along c": -11.6, "mean": -5.18}}, "LAK": {"equal_mean_free_paths": {"field along a": 2.09, "field along c": -5.65, "mean": -0.491}, "equal_relaxation_times": {"field along a": -0.857, "field along c": -9.73, "mean": -3.81}}, "HSE06": {"equal_mean_free_paths": {"field along a": 1.82, "field along c": -7.22, "mean": -1.19}, "equal_relaxation_times": {"field along a": -1.18, "field along c": -10.7, "mean": -4.36}}, "r²SCAN with spin–orbit coupling": {"equal_mean_free_paths": {"field along a": 1.65, "field along c": -6.68, "mean": -1.13}, "equal_relaxation_times": {"field along a": -2.11, "field along c": -12.8, "mean": -5.66}}}, "its_mean_for_equal_paths": {"sign": "All 5 methods with a value have it negative, though they share that assumption.", "range_across_methods_1e-10_m3_C": 1.01, "as_percent_of_their_mean_size": 160.0}, "from_that_mean": {"HSE06": {"sign": "as of electrons", "Hall_density_1e22_per_cm3": 5.25, "Hall_density_per_atom": 1.08, "Hall_mobility_for_each_nm_of_path_cm2_V_s": 0.615}, "r²SCAN with spin–orbit coupling": {"sign": "as of electrons", "Hall_density_1e22_per_cm3": 5.54, "Hall_density_per_atom": 1.14, "Hall_mobility_for_each_nm_of_path_cm2_V_s": 0.55}}, "by_band_in_r²SCAN_for_equal_paths": {"about": "The bands near the Fermi level, upwards in energy, but for those with next to no part. Two that a screw axis sticks together on a face of the zone count as one.", "bands": [{"percent_of_the_conductivity": 38.5, "part_of_the_mean_Hall_coefficient_1e-10_m3_C": 3.1}, {"percent_of_the_conductivity": 39.6, "part_of_the_mean_Hall_coefficient_1e-10_m3_C": 0.3}, {"percent_of_the_conductivity": 21.9, "part_of_the_mean_Hall_coefficient_1e-10_m3_C": -3.67}]}, "magnetoresistance": {"about": "The rise of the resistivity in a field, in % and to no finer than 0.001, for equal paths. It depends only on the field times the path. A mean is over fields and currents along x, y and z. These values have no lab check.", "transverse_mean": {"r²SCAN": {"100 T nm": 1.5, "1000 T nm": 40.0}, "PBEsol": {"100 T nm": 1.5, "1000 T nm": 41.0}, "LAK": {"100 T nm": 1.7, "1000 T nm": 42.0}, "HSE06": {"100 T nm": 1.6, "1000 T nm": 41.0}, "r²SCAN with spin–orbit coupling": {"100 T nm": 2.1, "1000 T nm": 55.0}}, "longitudinal_mean": {"r²SCAN": {"100 T nm": 0.59, "1000 T nm": 12.0}, "PBEsol": {"100 T nm": 0.68, "1000 T nm": 13.0}, "LAK": {"100 T nm": 0.76, "1000 T nm": 14.0}, "HSE06": {"100 T nm": 0.85, "1000 T nm": 15.0}, "r²SCAN with spin–orbit coupling": {"100 T nm": 0.38, "1000 T nm": 6.4}}, "in_r²SCAN_at_100_T_nm": {"field along x": {"current along x": 0.85, "current along y": 2.7, "current along z": 0.9}, "field along y": {"current along x": 2.7, "current along y": 0.85, "current along z": 0.9}, "field along z": {"current along x": 0.84, "current along y": 0.84, "current along z": 0.065}}}, "Fermi_surface": {"r²SCAN": {"rho_lambda_1e-16_ohm_m2": {"along a": 26.7, "along c": 12.0, "mean": 19.0}, "mean_speed_1e5_m_s": 4.56, "ballistic_conductance_1e15_S_m2": {"(001)": 0.503, "(100)": 0.315, "(110)": 0.304, "(101)": 0.49, "(111)": 0.472}}, "PBEsol": {"rho_lambda_1e-16_ohm_m2": {"along a": 27.4, "along c": 12.4, "mean": 19.5}, "mean_speed_1e5_m_s": 4.19, "ballistic_conductance_1e15_S_m2": {"(001)": 0.488, "(100)": 0.308, "(110)": 0.296, "(101)": 0.475, "(111)": 0.458}}, "LAK": {"rho_lambda_1e-16_ohm_m2": {"along a": 27.0, "along c": 12.0, "mean": 19.0}, "mean_speed_1e5_m_s": 4.69, "ballistic_conductance_1e15_S_m2": {"(001)": 0.505, "(100)": 0.314, "(110)": 0.301, "(101)": 0.491, "(111)": 0.472}}, "HSE06": {"rho_lambda_1e-16_ohm_m2": {"along a": 28.5, "along c": 11.8, "mean": 19.4}, "mean_speed_1e5_m_s": 5.22, "ballistic_conductance_1e15_S_m2": {"(001)": 0.509, "(100)": 0.301, "(110)": 0.29, "(101)": 0.49, "(111)": 0.47}}, "r²SCAN with spin–orbit coupling": {"rho_lambda_1e-16_ohm_m2": {"along a": 32.1, "along c": 11.9, "mean": 20.5}, "mean_speed_1e5_m_s": 4.35, "ballistic_conductance_1e15_S_m2": {"(001)": 0.495, "(100)": 0.269, "(110)": 0.258, "(101)": 0.474, "(111)": 0.453}}}, "at_0_K": {"Hall_coefficient_1e-10_m3_C": {"r²SCAN": {"equal_mean_free_paths": {"field along a": 2.23, "field along c": -5.22, "mean": -0.255}, "equal_relaxation_times": {"field along a": -1.22, "field along c": -9.99, "mean": -4.15}}}, "largest_change_of_a_component_with_finer_meshes_and_sheets_in_r²SCAN": {"equal_mean_free_paths": {"1e-10_m3_C": 0.007, "percent_of_the_largest_component": 0.1}, "equal_relaxation_times": {"1e-10_m3_C": 0.014, "percent_of_the_largest_component": 0.1}}}, "copper_calculated_likewise": {"Hall_coefficient_at_295_K_1e-10_m3_C": {"with_the_phonons'_scattering": {"r²SCAN": -0.399, "PBEsol": -0.389, "RPBE": -0.477}, "equal_mean_free_paths": {"r²SCAN": -0.357, "PBEsol": -0.358, "LAK": -0.35, "HSE06": -0.375}, "equal_relaxation_times": {"r²SCAN": -0.452, "PBEsol": -0.453, "LAK": -0.444, "HSE06": -0.472}}, "transverse_magnetoresistance_at_100_T_nm_percent": {"r²SCAN": 0.027, "PBEsol": 0.027, "LAK": 0.027, "HSE06": 0.028}}, "structure_in_r²SCAN": {"conventional_cell": {"lengths_A": [7.4874, 7.4874, 3.6769], "angles_deg": [90.0, 90.0, 90.0]}, "primitive_vectors_A": [[7.4874, 0.0, 0.0], [0.0, 7.4874, 0.0], [0.0, 0.0, 3.6769]], "fractional_sites": [["Zr", 0.1719, 0.6719, 0.0], ["Zr", 0.8281, 0.3281, 0.0], ["Zr", 0.3281, 0.1719, 0.0], ["Zr", 0.6719, 0.8281, 0.0], ["Au", 0.3705, 0.8705, 0.5], ["Au", 0.6295, 0.1295, 0.5], ["Au", 0.1295, 0.3705, 0.5], ["Au", 0.8705, 0.6295, 0.5], ["In", 0.0, 0.0, 0.5], ["In", 0.5, 0.5, 0.5]]}, "notes_on_the_results": {"doubts": ["In HSE06 the program warned of a possible lower state, with a gap or unpaired spins, though true metals can get that warning too. None was searched for.", "For a field along at least one axis, the Hall coefficient's sign depends on the scattering.", "In r²SCAN its bands' parts of the mean Hall coefficient for equal paths nearly cancel, so unequal scattering could change even its sign.", "In r²SCAN its ρλ differs 2.2-fold between directions, so a polycrystal's Hall coefficient can lie far from this mean."]}, "run_times": ["r²SCAN relaxation of the crystal, with a search for lower electronic states, in our DFT code (10 atoms): 186 s on 32 vCPUs (AMD EPYC 9755).", "r²SCAN Fermi sheets at 295 K, with their orbits in a magnetic field, in our DFT code, in which at least one calculation stopped for want of memory: 82 s on 16 vCPUs (AMD EPYC 9755).", "r²SCAN Fermi sheets at 295 K, with their orbits in a magnetic field, in our DFT code (10 atoms): 53 s on 16 vCPUs (Intel Xeon).", "r²SCAN Fermi sheets at 0 K, with their orbits in a magnetic field, in our DFT code, 2 runs (10 atoms): 37 to 87 s each on 16 vCPUs (AMD EPYC 9755, Intel Xeon).", "PBEsol Fermi sheets at 295 K, with their orbits in a magnetic field, in our DFT code, in which at least one calculation stopped for want of memory: 51 s on 16 vCPUs (AMD EPYC).", "PBEsol Fermi sheets at 295 K, with their orbits in a magnetic field, in our DFT code (10 atoms): 66 s on 16 vCPUs (Intel Xeon).", "LAK Fermi sheets at 295 K, with their orbits in a magnetic field, in our DFT code, in which at least one calculation stopped for want of memory: 45 s on 16 vCPUs (AMD EPYC 9R45).", "LAK Fermi sheets at 295 K, with their orbits in a magnetic field, in our DFT code (10 atoms): 91 s on 16 vCPUs (AMD EPYC 9755).", "HSE06 Fermi sheets at 295 K, with their orbits in a magnetic field, in our DFT code, in which at least one calculation stopped for want of memory: 214 s on 16 vCPUs (Intel Xeon).", "HSE06 Fermi sheets at 295 K, with their orbits in a magnetic field, in our DFT code (10 atoms): 53 s on 16 vCPUs (AMD EPYC 9755).", "r²SCAN with spin–orbit coupling Fermi sheets at 295 K, with their orbits in a magnetic field, in our DFT code (10 atoms): 197 s on 16 vCPUs (Intel Xeon).", "r²SCAN Fermi sheets at 295 K, for the sum over their triangles, in our DFT code (10 atoms): 66 s on 16 vCPUs (AMD EPYC).", "PBEsol Fermi sheets at 295 K, for the sum over their triangles, in our DFT code (10 atoms): 17 s on 16 vCPUs (AMD EPYC).", "LAK Fermi sheets at 295 K, for the sum over their triangles, in our DFT code, 2 runs (10 atoms): 28 to 898 s each on 16 vCPUs (AMD EPYC, Intel Xeon).", "HSE06 Fermi sheets at 295 K, for the sum over their triangles, in our DFT code (10 atoms): 84 s on 16 vCPUs (Intel Xeon)."]}